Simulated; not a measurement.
{"formula": "FeAsO", "space_group": "P2_1/c", "property": "altermagnetism and spin splitting", "method": {"name": "r²SCAN", "program": "dft", "known_error": "Its classing of a given order agreed with a second analysis for all 137 antiferromagnets in our tests, so it is as sure as the calculated order and structure."}, "notes": ["The remaining notes are on the crystal's structure and ground state.", "Without a U, r²SCAN can turn an insulating oxide or halide with moments into a metal.", "r²SCAN can give a metal moments that are too large, or that the real one lacks, and can choose the wrong order."], "structure": {"cell": {"a": 5.509, "b": 5.331, "c": 5.503, "beta": 101.26}, "sites": [["Fe", "4e", 0.2069, 0.018, 0.2244], ["As", "4e", 0.342, 0.596, 0.1701], ["O", "4e", 0.1464, 0.1106, 0.8376]], "relaxed_in": "r²SCAN", "starting_structure": "a calculated one from the Alexandria database"}, "values": {"is_altermagnet": false, "largest_spin_moment_within_a_sphere_μB": 2.75, "best_other_order_less_best_altermagnet_meV_per_magnetic_atom": -44}, "ground_state": {"method": "r²SCAN", "program": "dft", "energy_above_hull_meV_per_atom": 405, "magnetic_order": "antiferromagnetic"}, "notes_on_the_results": {"notes": ["In the calculated order, spins are parallel out to 3.02 Å, and opposed in all of the Fe–Fe pairs at 3.55 Å and in all at 3.70 Å. The real crystal's pattern can be another.", "It isn't an altermagnet, since a translation takes one spin's atoms to the other's, which makes the two spins' bands the same at every k-point. Of the orders that were searched, the best altermagnet lies 44 meV per Fe higher. That compares the best order of each sort on the structure and k-points of the search's rougher runs, and so leaves out what each gains by relaxing."]}}